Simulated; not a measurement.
{"formula": "TlBr", "space_group": "Cmcm", "property": "electric field gradients and quadrupole couplings", "method": {"name": "r²SCAN+rVV10", "program": "dft", "known_error": "In our tests on 74 crystals, 83 quadrupole couplings of various elements lay typically 10% from the measured ones, and within 25% four times in five, though small ones can be far off."}, "notes": ["The gradients are for atoms at rest. Vzz is the tensor's principal value of largest size. A coupling is the size of eQVzz/h, for the isotope's tabulated quadrupole moment Q (Stone, IAEA, INDC(NDS)-0833, 2021).", "Spin–orbit coupling is left out, which can move the gradients at and beside Tl. In our tests it moved some heavy elements' by next to nothing, and Bi's in Bi₂Se₃ by over half.", "We haven't compared a gradient at Tl with measurement, so the known error doesn't cover it.", "The remaining notes are on the crystal's structure and ground state.", "A real form can lie above another if it is made at high pressure or temperature. DFT can also misrank two forms, as r²SCAN puts rutile above anatase, and hcp Co above bcc.", "Without spin–orbit coupling, the gap in r²SCAN+rVV10 of a halide of Tl or Pb is typically about 10% too narrow.", "With spin–orbit coupling a gap in r²SCAN+rVV10 is usually too narrow, so it needn't be nearer the real one than the gap without."], "caution": "Some of these results are doubtful; see the notes after them.", "values": {"sites": {"Tl": {"Vzz_1e21_V_per_m2": 3.66, "asymmetry": 0.62}, "Br": {"Vzz_1e21_V_per_m2": -1.52, "asymmetry": 0.87, "Vzz_axis": "along a", "isotope": "79Br", "quadrupole_coupling_size_MHz": 11.4, "highest_NQR_line_MHz": 6.36}}}, "structure": {"cell": {"a": 4.31, "b": 12.223, "c": 4.963}, "sites": [["Tl", "4c", 0, 0.1081, 0.25], ["Br", "4c", 0, 0.3628, 0.25]], "relaxed_in": "r²SCAN+rVV10", "starting_structure": "a calculated one from the Materials Project"}, "ground_state": {"method": "r²SCAN+rVV10", "program": "dft", "energy_above_hull_meV_per_atom": 9, "magnetic_order": "none"}, "notes_on_the_results": {"notes": ["By Löwdin's projections, Br's p orbital along the axis of Vzz holds 1.79 electrons, and the two across it 1.78 each on average. These counts move charge from anions to cations, so they compare only between sites with like neighbours, and to about 0.03 electron. In our tests an imbalance of under 0.2 electron followed the gradient poorly.", "Where the asymmetry is near 1, Vzz's sign and axis say little.", "The remaining notes are on the crystal's structure and ground state.", "The crystal lies 9 meV per atom above another structure of this formula, a measured one (COD 9008825) in space group Pm-3m."]}, "run_times": {"this_property": ["r²SCAN+rVV10 single point with electric field gradients (4 atoms, 270 k-points): 7 s on 4 vCPUs (AMD EPYC).", "r²SCAN+rVV10 single point (4 atoms, 270 k-points): 9 s on 4 vCPUs (AMD EPYC).", "Together these used 64 vCPU-seconds."]}}